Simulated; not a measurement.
{"reaction": "CoCl2(tmeda) + NH3 → CoCl(NH2)(tmeda) + HCl", "what": "Exchange of Cl in dichloro(tetramethylethylenediamine)cobalt with NH3, in the gas", "ligands": {"tmeda": "tetramethylethylenediamine", "NH2": "amido"}, "about": "Each species is calculated as one uncharged molecule in vacuum, in its lowest form found, whatever its form in a real solid, liquid or vapour. Molecules are chosen to fill series, and some have never been made.", "series": ["Exchange of Cl in CoCl2(tmeda) with a co-reactant, in the gas"], "method": {"program": "The DFT code, in Gaussian basis sets, with all electrons and scalar relativity (X2C).", "structures": "Shapes, conformers and spins were searched with the learned potential OrbMol-v2. The lowest few of each spin were then relaxed in PBE0-D3(BJ), which also gave the harmonic vibrations. That used x2c-TZVPPall on C and H, and the energies' basis on other atoms.", "energies": "Single points on those structures, each with a search for lower electronic states, in x2c-TZVPPall (quadruple zeta from K on) with added diffuse functions, and with no counterpoise correction. Open shells are unrestricted, and so is a singlet where that lowers it. Each species has the spin that is lowest in ωB97M-V, which is the main method. ωB97M(2) is a double hybrid. Its second-order term can fail badly for a partly filled d shell, above all in the first row.", "thermal_terms": "An ideal gas at 1 bar, of rigid rotors with PBE0-D3(BJ)'s unscaled harmonic vibrations. The entropy of modes under about 100 cm⁻¹ is damped by Grimme's formula. Only one conformer counts, so entropies and free energies of floppy molecules are rough. All the methods share these terms, and the spin–orbit shift.", "charges_and_bond_orders": "Intrinsic charges and spin populations come from the DFT code's own form of intrinsic atomic orbitals, and bond orders are Wiberg–Mayer indices in similar orbitals.", "spin_orbit_coupling": "Only degenerate radicals' first-order lowering is counted, from their PBE0 orbitals, or for a free atom from the DFT code's built-in PBE atom."}, "check_against_measurements": "This reaction counts as unchecked, as the check had too few cases like it. On 30 measured exchange enthalpies (nearly all the mean, per ligand, of replacing all of a centre's halides, methyls or hydrides with HF or water), ωB97M-V is off by a mean of 5 kJ/mol (11%), and passes the marks that were set beforehand.", "check_of_the_search": "Of 139 random reactions that were searched again, with 2.5 times the effort and other random starts, 0 of 263 species and 2 of 32 saddles came out over 4 kJ/mol lower. The largest fall in a barrier was 41 kJ/mol (13%). The reaction enthalpies moved by a mean of 0.1 kJ/mol (0.04%). That leaves out 1 whose repeat hadn't ended.", "products_less_reactants": {"enthalpy_at_298_K_kJ_per_mol": {"ωB97M-V": 136.1, "PBE0-D3(BJ)": 137.4, "r²SCAN-D4": 130.5, "ωB97M(2)": 132.4}, "agreement": "The 4 values agree on its sign. They span 7 kJ/mol, or 5% of ωB97M-V's.", "no_value": {"CCSD(T)": "A run failed, or lacked memory."}, "its_parts_kJ_per_mol": {"ωB97M-V electronic energy": 147.2, "spin–orbit shift": 0.0, "PBE0-D3(BJ) zero-point energy": -11.3, "heating to 298 K": 0.2}, "PBE0-D3(BJ)_entropy_at_298_K_J_per_mol_K": 4, "ωB97M-V_Gibbs_energy_at_1_bar_kJ_per_mol": {"298 K": 135, "500 K": 133, "700 K": 130}, "D3(BJ)_dispersion's_part_of_PBE0's_value_kJ_per_mol": 1.2}, "barrier": {"path": "One step, in the reactant's spin, in which one molecule of the co-reactant binds to the centre, and passes a hydrogen to the leaving ligand's donor atom. No other mechanism was searched, and one may be faster. Any complex of the two reactants isn't calculated here. Where a Lewis acid meets a base such as NH3 or H2O, the barrier from their complex can be higher by 100 kJ/mol or more.", "no_result": "In 32 tries the learned potential OrbMol-v2 found no saddle point that joins these reactants and products. That doesn't show that there is none."}, "species": [{"species": "CoCl2(tmeda)", "name": "dichloro(tetramethylethylenediamine)cobalt", "formula": "C6H16Cl2CoN2", "spin": "quartet", "⟨S²⟩_in_ωB97M-V": 3.757, "spins_tried": ["doublet", "quartet"], "starts_relaxed": {"by the learned potential": 46, "by DFT, until clearly higher": 3}, "in_PBE0-D3(BJ)": {"bonds_to_the_centre": [{"ligand": "Cl", "count": 2, "distances_Å": {"Co–Cl": 2.201}, "bond_order": 0.48, "relaxed_force_constant_N_per_m": 162, "ligand's_intrinsic_charge_e": -0.7}, {"ligand": "tmeda", "count": 1, "binds": "by 2 of its 2 possible donor atoms", "distances_Å": {"Co–N": [2.127, 2.128]}, "sum_of_those_bonds'_orders": 0.47, "ligand's_intrinsic_charge_e": 0.23}], "angles_degrees": {"Cl–Co–Cl": [131], "Cl–Co–N": [107, 108], "N–Co–N": [87]}, "centre's_charge_e": {"intrinsic": 1.18, "Bader": 1.18}, "centre's_intrinsic_spin_population": 2.68, "dipole_moment_D": 8.48, "highest_filled_level_eV": -6.47, "orbital_gap_eV": 5.11, "zero_point_energy_kJ_per_mol": 602.7, "entropy_at_298_K_J_per_mol_K": 511, "strongest_harmonic_infrared_bands_[cm⁻¹,km/mol]": [[393, 78], [1496, 102], [1502, 44], [3016, 193], [3028, 98]], "atoms_Å": "Co 0.000 0.000 0.000; Cl -1.974 0.817 -0.529; Cl 1.358 0.502 1.657; C -1.519 -2.591 0.071; N -0.146 -2.120 -0.114; C 0.728 -2.763 0.870; C 0.309 -2.389 -1.485; C 1.498 -1.525 -1.857; N 1.171 -0.094 -1.773; C 2.393 0.705 -1.671; C 0.399 0.340 -2.940; H -1.589 -3.672 -0.101; H -2.182 -2.060 -0.609; H -1.837 -2.374 1.089; H 0.708 -3.853 0.745; H 0.392 -2.503 1.871; H 1.749 -2.401 0.772; H 0.567 -3.449 -1.607; H -0.527 -2.182 -2.155; H 2.325 -1.713 -1.170; H 1.847 -1.785 -2.864; H 3.034 0.554 -2.549; H 2.931 0.435 -0.764; H 2.127 1.758 -1.603; H 0.131 1.388 -2.821; H 0.986 0.211 -3.857; H -0.530 -0.219 -3.016"}}, {"species": "NH3", "name": "ammonia", "formula": "H3N", "smiles": "N", "spin": "singlet"}, {"species": "CoCl(NH2)(tmeda)", "name": "amidochloro(tetramethylethylenediamine)cobalt", "formula": "C6H18ClCoN3", "spin": "quartet", "⟨S²⟩_in_ωB97M-V": 3.759, "spins_tried": ["doublet", "quartet"], "starts_relaxed": {"by the learned potential": 54, "by DFT, until clearly higher": 4}, "in_PBE0-D3(BJ)": {"bonds_to_the_centre": [{"ligand": "Cl", "count": 1, "distances_Å": {"Co–Cl": 2.222}, "bond_order": 0.44, "relaxed_force_constant_N_per_m": 146, "ligand's_intrinsic_charge_e": -0.72}, {"ligand": "NH2", "count": 1, "distances_Å": {"Co–N": 1.87}, "bond_order": 0.66, "relaxed_force_constant_N_per_m": 238, "ligand's_intrinsic_charge_e": -0.61}, {"ligand": "tmeda", "count": 1, "binds": "by 2 of its 2 possible donor atoms", "distances_Å": {"Co–N": [2.159, 2.164]}, "sum_of_those_bonds'_orders": 0.42, "ligand's_intrinsic_charge_e": 0.18}], "angles_degrees": {"Cl–Co–N": [104, 106, 138], "N–Co–N": [86, 104, 106]}, "centre's_charge_e": {"intrinsic": 1.15, "Bader": 1.16}, "centre's_intrinsic_spin_population": 2.64, "dipole_moment_D": 6.54, "highest_filled_level_eV": -5.66, "orbital_gap_eV": 5.19, "zero_point_energy_kJ_per_mol": 664.1, "entropy_at_298_K_J_per_mol_K": 521, "strongest_harmonic_infrared_bands_[cm⁻¹,km/mol]": [[476, 153], [600, 68], [1497, 72], [3004, 228], [3015, 135]], "atoms_Å": "Co 0.000 0.000 0.000; Cl 1.920 -1.081 0.289; N -0.582 1.697 -0.527; H -0.381 2.516 0.034; H -0.530 1.997 -1.492; C -0.504 -2.388 -1.829; N -1.262 -1.412 -1.048; C -2.197 -0.701 -1.916; C -1.965 -2.081 0.053; C -2.367 -1.105 1.139; N -1.198 -0.453 1.738; C -1.598 0.773 2.423; C -0.512 -1.341 2.674; H 0.245 -2.857 -1.195; H -1.167 -3.150 -2.261; H 0.016 -1.875 -2.637; H -1.641 -0.227 -2.724; H -2.932 -1.393 -2.350; H -2.704 0.088 -1.365; H -1.291 -2.835 0.462; H -2.854 -2.610 -0.319; H -2.959 -1.626 1.905; H -2.999 -0.322 0.718; H -2.316 0.565 3.228; H -2.038 1.458 1.700; H -0.717 1.244 2.858; H -1.174 -1.613 3.508; H 0.373 -0.840 3.060; H -0.170 -2.241 2.169"}}, {"species": "HCl", "name": "hydrogen chloride", "formula": "HCl", "smiles": "Cl", "spin": "singlet"}], "run_times": ["search over shapes, conformers and spins, with the learned potential OrbMol-v2, 4 runs (2 to 29 atoms): 9 to 523 s each on 4 vCPUs (AMD EPYC).", "PBE0-D3(BJ) relaxations and vibrations, in the DFT code, 2 runs (27 to 29 atoms): 1,412 to 1,972 s each on 16 vCPUs (AMD EPYC).", "single points in four functionals, with PBE0's charges and bond orders, in the DFT code, 2 runs (27 to 29 atoms): 493 to 668 s each on 16 vCPUs (AMD EPYC).", "PBE0-D3(BJ) relaxations and vibrations, in the DFT code, 2 runs (2 to 4 atoms): 4 to 7 s each on 4 vCPUs (AMD EPYC).", "single points in four functionals, with PBE0's charges and bond orders, in the DFT code, 2 runs (2 to 4 atoms): 8 to 15 s each on 4 vCPUs (AMD EPYC).", "CCSD(T) in a triple-zeta basis, and MP2 in a quadruple-zeta one, in the DFT code (27 atoms): 471 s on one H200.", "CCSD(T) in a triple-zeta basis, and MP2 in a quadruple-zeta one, in the DFT code, 2 runs (2 to 4 atoms): 3 s each on 4 vCPUs (AMD EPYC).", "CCSD(T), not tried on CPUs once it had given no value on a GPU: 2 s on 4 vCPUs (AMD EPYC).", "search for the saddle point, with the learned potential OrbMol-v2 (31 atoms): 1,059 s on 4 vCPUs (AMD EPYC)."]}